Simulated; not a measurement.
{"formula": "Cu9O2(PO4)4(OH)2", "space_group": "P-1", "property": "surface energy and band edges", "of": {"face": "(0 0 1)", "termination": "O (out of CuO), with CuO at 0.17 Å, P (out of OP) at 0.86 Å, half a plane of O at 1.10 Å, half a plane of O at 2.11 Å, O (out of OP) at 2.24 Å, H at 2.54 Å, Cu at 2.69 Å, Cu (out of CuO) at 3.23 Å and O at 3.84 Å beneath it as cut"}, "method": {"name": "r²SCAN on a slab, with HSE06 for the band edges that are marked so", "program": "dft", "known_error": "Magnets with a gap are untested, and on ten faces of other crystals ionisation energies were on average 0.8 eV too low in r²SCAN and 0.4 eV off in HSE06, and up to 1.7 and 1.1 too low."}, "notes": ["The slab was started in the crystal's magnetic order, and no other was tried at the face.", "The band edges are the crystal's own, and leave out the face's states in the gap.", "The moments are sizes, for each element's outermost atoms, however deep those lie. Each is within a sphere whose radius is about 0.4 of its atom's shortest bond, so a change in that bond at the face changes the value by that alone.", "The cut isn't flat, but goes round some atoms.", "The cut breaks 16.6 Cu–O (2.04 to 2.39 Å) bonds per nm², besides 4.1 H···O (1.68 Å) hydrogen bonds, for the two new faces together.", "The slab's atoms weren't shaken in DFT, so any distortion that orders the orbitals at the face may have been missed. In our tests with a U on six faces whose ions have a choice of orbitals, shaking lowered two surface energies, by 12 and 23%.", "The slab is bare and stoichiometric. A learned potential (PET-OMat) chose its cut and starting positions, from which r²SCAN relaxed it, with its middle held. A reconstruction may have been missed.", "The remaining notes are on the crystal's structure and ground state.", "r²SCAN can choose the wrong magnetic order, or give one to a crystal that really has none."], "caution": "The crystal's structure or ground state is in some doubt; see the notes after the results.", "structure": {"cell": {"a": 5.91, "b": 8.181, "c": 8.83, "alpha": 113.6, "beta": 102.41, "gamma": 94.3}, "sites": [["Cu", "1a", 0, 0, 0], ["Cu", "2i", 0.0296, 0.3234, 0.3584], ["Cu", "2i", 0.1784, 0.3962, 0.0526], ["Cu", "2i", 0.3184, 0.2175, 0.6795], ["Cu", "2i", 0.4352, 0.1804, 0.2895], ["H", "2i", 0.1304, 0.0432, 0.3777], ["P", "2i", 0.1995, 0.7532, 0.4067], ["P", "2i", 0.3373, 0.7276, 0.9693], ["O", "2i", 0.0081, 0.8267, 0.3155], ["O", "2i", 0.0819, 0.5981, 0.437], ["O", "2i", 0.1527, 0.5672, 0.9456], ["O", "2i", 0.1648, 0.2422, 0.1665], ["O", "2i", 0.2221, 0.1687, 0.4335], ["O", "2i", 0.2733, 0.9089, 0.0763], ["O", "2i", 0.3314, 0.9059, 0.584], ["O", "2i", 0.3327, 0.7103, 0.7888], ["O", "2i", 0.3671, 0.6744, 0.296], ["O", "2i", 0.415, 0.284, 0.9364]], "relaxed_in": "r²SCAN", "starting_structure": "a measured one from the Crystallography Open Database", "slab": {"atoms": 210, "thickness_A": 23.4, "surface_cell": {"a": 5.91, "b": 16.36, "gamma": 94.3}}}, "values": {"surface_energy_J_per_m2": 0.72, "ionisation_energy_eV": 6.77, "electron_affinity_eV": 5.61, "ionisation_energy_hse06_eV": 8.03, "electron_affinity_hse06_eV": 4.38, "gap_at_face_eV": 0.82, "empty_surface_states_below_conduction_bottom_eV": 0.34, "tensile_surface_stress_averaged_over_directions_N_per_m": 1.2, "outer_atoms_move_out_from_slab_middle_A": {"O": 0.15}, "moment_within_spheres_of_topmost_atoms_μB": {"Cu": 0.58}, "their_moment_within_spheres_in_the_crystal_μB": {"Cu": 0.68}}, "ground_state": {"method": "r²SCAN", "program": "dft", "energy_above_hull_meV_per_atom": 0, "magnetic_order": "antiferromagnetic"}, "notes_on_the_results": {"notes": ["The remaining notes are on the crystal's structure and ground state.", "Without a U, the gap in r²SCAN of a compound with moments on an open d shell can be several times too narrow."]}, "run_times": {"this_property": ["The learned potential PET-OMat, first guess at the structure, which DFT may not use (70 atoms): 18 s on 4 vCPUs (AMD EPYC).", "The learned potential PET-OMat, screening and relaxations of candidate slabs, 5 runs: from 12 s (at most 96 atoms) to 14 min (at most 200 atoms, 5 faces) on 16 vCPUs, summing to 26 min.", "r²SCAN relaxation in a fixed cell, 6 runs (spin-polarised, cell with vacuum): from 71 s (70 atoms, 6 k-points, 7 steps) to 9.5 min (210 atoms, 8 k-points, 7 steps) on 16 vCPUs (AMD EPYC), summing to 23 min.", "r²SCAN single point, 12 runs (spin-polarised): from 33 s (70 atoms, 6 k-points, cell with vacuum) to 6.5 min (140 atoms, 20 k-points, cell with vacuum) on 16 vCPUs, summing to 33 min.", "r²SCAN single point with band energies, 4 runs (spin-polarised): from 28 s (70 atoms, 16 k-points, bands at 1 k-point) to 13 min (210 atoms, 10 k-points, bands at 22 k-points, cell with vacuum) on 16 vCPUs (AMD EPYC), summing to 34 min.", "HSE06 single point with band energies (70 atoms, 6 k-points, bands at 6 k-points, spin-polarised): 2.5 min on 32 vCPUs (AMD EPYC).", "HSE06 single point, 3 runs (spin-polarised, cell with vacuum): from 6.6 min (70 atoms, 6 k-points) to 12 min (140 atoms, 3 k-points) on 16 vCPUs (AMD EPYC), summing to 28 min.", "Together these used 40 vCPU-hours.", "These runs were for 3 cuts of its faces together."]}}